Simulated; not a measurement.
{"fragment": "cyclo[C(CH(CH)(CH2))CCHC(CH3)(O)CCH]", "formula": "C10H9O", "face": "Ru(10-15)", "about": "Part of a network of reactions for the thermal atomic layer deposition of Ru on itself. The slab was cut from the crystal at rev-vdW-DF2's lattice (a = 2.711, c = 4.276 Å), and is 7.2 Å thick, with its lowest 50% of atoms held. It has narrow (0001) terraces, between steps of both close-packed sorts. In rev-vdW-DF2's tests of this slab with Cl, CO and an adatom, a finer k-mesh than the energies' moved an energy of adsorption by up to 0.01 eV (0.6%), a wider cell (where the site was the same) by 0.01 eV (0.6%), and more held layers by 0.13 eV (7.0%), where the percentages are of those energies' mean size.", "method": "Plane-wave PAW DFT. rev-vdW-DF2 made the structures and vibrations, from starts that learned potentials proposed, and r²SCAN+rVV10, optB88-vdW and RPBE are single points on those structures. optB88-vdW is close kin to rev-vdW-DF2, so their agreement shows little, and RPBE has no dispersion, so it binds large fragments too weakly. A star marks what is adsorbed. Each fragment is alone in its cell on a clean face, where a film that grows is crowded and rough. Energies are electronic, with no zero-point energy unless they say so. The slab is Ru100, with its lowest 50 atoms held, in a cell of 1.69 nm² by 25 Å, with a dipole correction. Its k-mesh is 2×2 shifted for structures and 2×2 shifted for energies, which are extrapolated from a Gaussian smearing of 0.2 eV. Each energy had a search for lower electronic states. rev-vdW-DF2's also tested for a magnet, and the other methods have spin only where it found one. Free molecules and solids were relaxed in rev-vdW-DF2 too, in cells and meshes of their own, and each method has one cutoff for them and the slab. Atoms count as bonded within 1.22 times the sum of their covalent radii plus 0.1 Å, and hollows of different stacking aren't told apart. Wavenumbers are with the slab held still, so by the reduced mass the stretch of a bond to one of its atoms is too low, by up to about half where that atom is much the lighter.", "search": "The learned potential PET-MAD relaxed 112 starts, which were made by docking it at random sites. It then tried 96 changes to the lowest. Another learned potential relaxed 144 more starts. DFT relaxed 2 of the proposed structures.", "known_errors": ["Against 9 binding energies of H, O and small molecules on Ru, Rh and Ir, derived from measurements, the mean absolute error was 0.33 eV (29% of the mean size) in rev-vdW-DF2, 0.49 (43%) in r²SCAN+rVV10, 0.33 (29%) in optB88-vdW and 0.29 (25%) in RPBE. In rev-vdW-DF2, all of them were too strong. RPBE's error is mostly that of NH₃ and two alkanes, which it binds too weakly or not at all. In rev-vdW-DF2, 7 differences between them of over 0.2 eV (0.61 on average) were 25% off, and 100% had the right sign. So rev-vdW-DF2 missed our pass mark (0.2 eV and 25%, with differences under 50% off and 85% right in sign). Trends between faces are barely tested. No measured case had a halogen, a precursor or a large ligand, or was on Mo or a compound.", "A random 75 early fragments were searched again, about three times as hard and from another seed. In rev-vdW-DF2 that found a state over 0.1 eV lower (3% of a mean formation energy) in 6 of them, by at most 0.8 eV. The larger ones among them had had about 50 to 65 starts on PET-MAD, where later ones have 112."], "first_starts_that_became_something_else_on_PET-MAD": {"CH3C(O)CHCC(CHC)CH(CH)CH2*": 6, "[CH3][C]1([O])[C][CH][C]([CH]2[CH][CH2]2)[C][CH]1*": 6, "cyclo[C(C(CH)(CH2))CCHC(CH3)(O)CCH]* + H*": 4, "cyclo[C(CH3)(O)CCHC(CHCHCH2)CCH]*": 4, "others": 33}, "formation_energy_eV": {"reaction": "10 CH4(g) + H2O(g) → cyclo[C(CH(CH)(CH2))CCHC(CH3)(O)CCH]* + 16.5 H2(g)", "rev-vdW-DF2": 8.67, "r²SCAN+rVV10": 9.68, "optB88-vdW": 8.94, "RPBE": 13.17, "range": "4.50 eV, 44% of their mean size (1.01 eV without RPBE)", "signs": "agree"}, "in_rev-vdW-DF2": {"bonded": "C to 2 Ru (×4); C to 1 Ru (×3); O to 2 Ru", "bonds_to_the_slab_Å": {"C1–Ru(s)": [2.05, 2.06], "C5–Ru(s)": [2.18, 2.45], "C8–Ru(s)": [2.18], "C9–Ru(s)": [2.09, 2.22], "C10–Ru(s)": [2.17], "O17–Ru(s)": [2.05, 2.15], "C18–Ru(s)": [2.1, 2.15], "C19–Ru(s)": [2.47]}, "own_bonds_Å": {"C1–C3": 1.53, "C3–C5": 1.56, "C3–C8": 1.52, "C8–C9": 1.47, "C9–C10": 1.43, "C10–C12": 1.54, "C12–C13": 1.53, "C12–O17": 1.45, "C12–C18": 1.54, "C8–C19": 1.43, "C18–C19": 1.47}, "bader_charge_e": -1.75, "bader_charges_e": {"C1": -0.34, "C3": 0.08, "C5": -0.26, "C8": -0.12, "C9": -0.25, "C10": -0.14, "C12": 0.47, "C13": 0.02, "O17": -0.96, "C18": -0.31, "C19": -0.1}, "work_function_eV": {"clean": 4.87, "with_it": 4.44}, "d_band_centre_of_the_bonded_atoms_when_clean_eV": -1.45, "largest_move_of_a_slab_atom_Å": 0.2, "wavenumbers_cm-1": "133 176 176 199 245 251 269 298 319 370 395 400 442 459 485 510 528 532 558 574 580 618 639 665 713 742 769 797 833 891 904 909 926 991 1032 1037 1056 1070 1083 1110 1140 1160 1191 1214 1253 1310 1328 1340 1350 1421 1428 2644 2838 2931 2935 2938 2950 2970 3004 3016", "poses_and_their_eV_above_it_on_the_structures_mesh": [["C to 2 Ru (×4); C to 1 Ru (×3); O to 2 Ru", 0.0], ["C to 3 Ru; C to 2 Ru (×3); C to 1 Ru (×3); O to 2 Ru", 0.64]], "structure_Å": "C1 0.00 0.00 1.55; H2 -0.74 -0.43 2.26; C3 1.43 0.27 2.05; H4 1.52 0.37 3.15; C5 2.17 -1.00 1.53; H6 2.16 -1.82 2.27; H7 3.26 -0.80 1.32; C8 1.82 1.56 1.35; C9 0.66 2.46 1.18; C10 0.87 3.86 1.28; H11 0.09 4.52 1.69; C12 2.29 4.44 1.36; C13 2.70 4.73 2.81; H14 2.75 3.80 3.38; H15 3.70 5.21 2.83; H16 1.97 5.41 3.28; O17 2.21 5.72 0.67; C18 3.29 3.50 0.67; C19 3.10 2.08 1.02; H20 3.99 1.45 1.16; Ru(s) -0.78 1.32 0.17; Ru(s) 0.59 -1.28 0.06; Ru(s) 3.02 -1.36 -0.74; Ru(s) 1.75 1.04 -0.76; Ru(s) 0.41 3.44 -0.80; Ru(s) 1.72 5.66 -1.42; Ru(s) 3.78 6.74 -0.15; Ru(s) 3.04 3.26 -1.44; Ru(s) 5.04 4.32 -0.15"}, "run_times": ["a search for a fragment's poses with the learned potential PET-MAD (120 atoms): 945 s on 16 vCPUs (AMD EPYC).", "relaxations with a learned potential, and not DFT (120 atoms): 41 s on one shared H100.", "rev-vdW-DF2 relaxation of a slab, 3 runs (100 to 120 atoms): 60 to 270 s each on 16 vCPUs (AMD EPYC, Intel Xeon).", "rev-vdW-DF2 single point on a slab, with a search for lower electronic states, 3 runs (100 to 120 atoms): 44 to 1,512 s each on 16 vCPUs (AMD EPYC, Intel Xeon).", "r²SCAN+rVV10 single point on a slab, with a search for lower electronic states, 2 runs (100 to 120 atoms): 226 to 314 s each on 16 vCPUs (AMD EPYC).", "optB88-vdW single point on a slab, with a search for lower electronic states, 2 runs (100 to 120 atoms): 54 to 98 s each on 16 vCPUs (AMD EPYC).", "RPBE single point on a slab, with a search for lower electronic states, 2 runs (100 to 120 atoms): 59 to 75 s each on 16 vCPUs (AMD EPYC, Intel Xeon).", "rev-vdW-DF2 force constants of an adsorbate by finite differences in the DFT code, 4 runs (120 atoms): 982 to 2,419 s each on 16 vCPUs (AMD EPYC, Intel Xeon)."]}